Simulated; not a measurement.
{"formula": "YCrO4", "space_group": "I4_1/a", "property": "altermagnetism and spin splitting", "method": {"name": "r²SCAN+U (U = 1 eV on Cr)", "program": "dft", "known_error": "Its classing of a given order agreed with a second analysis for all 137 antiferromagnets in our tests, so it is as sure as the calculated order and structure."}, "notes": ["These values belong to the calculated collinear order, which may well not be the real one, and another order would have others.", "In the calculated order, spins are opposed in all of the Cr–Cr pairs at 3.76 Å and in none at 5.00 Å. The real crystal's pattern can be another.", "The remaining notes are on the crystal's structure and ground state.", "A real form can lie above another if it is made at high pressure or temperature. DFT can also misrank two forms, as r²SCAN puts rutile above anatase, and hcp Co above bcc.", "r²SCAN+U can choose the wrong magnetic order, or give one to a crystal that really has none."], "caution": "The crystal's structure or ground state is in some doubt; see the notes after the results.", "values": {"is_altermagnet": false, "largest_spin_moment_within_a_sphere_μB": 0.8}, "structure": {"origin_choice": 2, "cell": {"a": 5.002, "c": 11.254}, "sites": [["Y", "4a", 0, 0.25, 0.125], ["Cr", "4b", 0, 0.25, 0.625], ["O", "16f", 0.1428, 0.0069, 0.2976]], "relaxed_in": "r²SCAN+U (U = 1 eV on Cr)", "starting_structure": "a calculated one from the Materials Project"}, "ground_state": {"method": "r²SCAN+U", "program": "dft", "energy_above_hull_meV_per_atom": 10, "magnetic_order": "antiferromagnetic", "kind_of_order_is_decided_in_this_method": false}, "notes_on_the_results": {"notes": ["It isn't an altermagnet, since an inversion takes one spin's atoms to the other's, which makes the two spins' bands the same at every k-point. None of the orders that were searched is one.", "The remaining notes are on the crystal's structure and ground state.", "The crystal lies 10 meV per atom above another structure of this formula, a measured one (COD 1008143) in space group I4_1/amd.", "The magnetic order is undecided, since the lowest states are too close to rank with confidence.", "The gap depends on the order: in r²SCAN+U and on the same k-points, another state, with a net moment of 1.0 μB per formula unit, has a gap that is 0.28 eV narrower.", "In our tests on oxides of tetravalent or pentavalent Cr, so narrow a gap in r²SCAN with a U was typically a quarter of HSE06's. So it may be several times too narrow, though the only one that we could set against measurement was too wide."]}}